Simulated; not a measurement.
{"formula": "Ba5P2OS", "space_group": "Cmc2_1", "property": "Pockels effect", "method": {"name": "r²SCAN perturbation theory for χ⁽²⁾, the Raman tensors and the Born charges, and r²SCAN+rVV10 finite displacements for the vibrations at Γ, in a clamped cell at 0 K and at low optical frequency", "program": "The DFT code, with our own scripts for combining those by Veithen, Gonze and Ghosez's formula", "known_error": "In our tests on three crystals whose gaps in r²SCAN are under 1.5 eV, CdSe's r was 0.9 times the measured one, GaAs's 1.4 times, and CuCl's had the wrong sign."}, "notes": ["r is in Voigt's notation, with x, y and z along a, b and c. Symmetry gives the entries that aren't listed, and all change sign in the inverted crystal.", "Each largest value is over all polarisations of the light and directions of the field. The field's sense, which isn't given, is the one that makes r positive, and its parts' signs follow that.", "A field E changes the refractive index n by −n³rE/2."], "caution": "The crystal's structure or ground state is in some doubt; see the notes after the results.", "structure": {"cell": {"a": 4.618, "b": 18.741, "c": 12.985}, "sites": [["Ba", "4a", 0, 0.0063, 0], ["Ba", "4a", 0, 0.1347, 0.2245], ["Ba", "4a", 0, 0.1723, 0.5819], ["Ba", "4a", 0, 0.2116, 0.9023], ["Ba", "4a", 0, 0.4626, 0.2554], ["P", "4a", 0, 0.3711, 0.5361], ["P", "4a", 0, 0.3881, 0.9124], ["O", "4a", 0, 0.041, 0.6771], ["S", "4a", 0, 0.2964, 0.2358]], "relaxed_in": "r²SCAN+rVV10", "starting_structure": "a calculated one from the Alexandria database"}, "values": {"largest_r_pm_per_V": 6.09, "largest_n3r_pm_per_V": 108, "largest_n3r_over_the_permittivity_along_the_field_pm_per_V": 5.1, "of_the_largest_r": {"light_polarised": "at θ = 57° from z and φ = 0° from x", "field": "at θ = 46° from z and φ = 0° from x", "electrons_part_pm_per_V": 1.79, "ions_part_pm_per_V": 4.3, "clamped_permittivity_along_the_field": 22.5, "vibrations_that_give_most": [{"frequency_cm-1": 145, "part_pm_per_V": 0.96, "kinetic_energy": "91% on P"}, {"frequency_cm-1": 82, "part_pm_per_V": 0.85, "kinetic_energy": "90% on Ba"}, {"frequency_cm-1": 24, "part_pm_per_V": 0.83, "kinetic_energy": "89% on Ba"}]}, "of_the_largest_n3r_over_the_permittivity": {"light_polarised": "at θ = 52° from z and φ = 0° from x", "field": "at θ = 67° from z and φ = 0° from x", "refractive_index": 2.601, "r_pm_per_V": 5.82, "electrons_part_pm_per_V": 1.93, "ions_part_pm_per_V": 3.9, "clamped_permittivity_along_the_field": 20.1, "vibrations_that_give_most": [{"frequency_cm-1": 145, "part_pm_per_V": 1.3, "kinetic_energy": "91% on P"}, {"frequency_cm-1": 291, "part_pm_per_V": 0.74, "kinetic_energy": "93% on O"}]}, "r_pm_per_V": {"r13": 5.57, "r51": 4.86, "r42": -1.69, "r33": 0.82, "r23": -0.78}, "electrons_parts_pm_per_V": {"r13": 1.98, "r51": 2.07, "r42": -0.28, "r33": -2.73, "r23": -0.29}, "ions_parts_pm_per_V": {"r13": 3.58, "r51": 2.79, "r42": -1.41, "r33": 3.55, "r23": -0.49}, "refractive_indices_for_light_polarised": {"along a": 2.622, "along b": 2.542, "along c": 2.567}}, "ground_state": {"method": "r²SCAN+rVV10", "program": "dft", "energy_above_hull_meV_per_atom": 49, "magnetic_order": "none"}, "notes_on_the_results": {"notes": ["The electrons' response keeps r²SCAN's own gap, which is about 0.9 eV on its k-mesh, though a mesh can miss the band edges. The cell is clamped, as above its acoustic resonances, so the part that a piezoelectric strain adds is left out.", "The product n³r is largest for about the same light and field as r.", "The remaining notes are on the crystal's structure and ground state.", "At its size, the gap in r²SCAN+rVV10 is typically 20 to 40% too narrow, by our tests, and can be under half the real one."]}, "run_times": {"this_property": ["r²SCAN DFPT Raman tensors and χ⁽²⁾ with their ground state (18 atoms, 50 k-points, 720-point k-mesh for the density and further k-points of its own for the field's response): 29 min on 16 vCPUs (Intel Xeon).", "r²SCAN+rVV10 finite-difference Γ-point phonons with their ground state, 2 runs (18 atoms): 8.4 min (180 k-points) and 10 min (81 k-points) on 16 vCPUs.", "r²SCAN DFPT permittivity and Born charges with their ground state (18 atoms, 81 k-points, 192-point k-mesh for the density and further k-points of its own for the field's response): 5.9 min on 16 vCPUs (Intel Xeon).", "Together these used 14 vCPU-hours."]}}